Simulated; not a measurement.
{"formula": "TaNiRuPt", "space_group": "Pmmm", "property": "plasma frequency and Fermi velocity", "method": {"name": "r²SCAN", "program": "The DFT code and BoltzTraP2 26.3.1", "known_error": "In our tests on 28 metals, its plasma frequencies missed the measured ones by 13% in the median and were mostly too high, most of all in the magnets Fe and FeSn, at 1.7 and 2.6 times the measured."}, "notes": ["BoltzTraP2 interpolated the bands from 576 irreducible k-points. The sums over the Fermi surface are at 300 K, without spin–orbit coupling. The plasma frequency is Drude's, unscreened. All electrons are taken to have one mean free path λ, which isn't calculated. Correlations that make electrons heavier are left out.", "These are the figures of the magnetic order that is given, and can change much with that order."], "caution": "The crystal's structure or ground state is in some doubt; see the notes after the results.", "structure": {"cell": {"a": 3.709, "b": 3.775, "c": 4.02}, "sites": [["Ta", "1a", 0, 0, 0], ["Ni", "1g", 0, 0.5, 0.5], ["Ru", "1f", 0.5, 0.5, 0], ["Pt", "1d", 0.5, 0, 0.5]], "relaxed_in": "r²SCAN", "starting_structure": "a calculated one from the Alexandria database"}, "values": {"plasma_frequency_eV": 3.95, "rms_fermi_velocity_1e5_m_per_s": 4.78, "resistivity_times_mean_free_path_1e-16_ohm_m2": 17.0, "lowest_plasma_frequency_eV": 3.21, "highest_plasma_frequency_eV": 4.93, "resistivity_times_mean_free_path_along_best_axis_1e-16_ohm_m2": 11.6, "resistivity_times_mean_free_path_along_worst_axis_1e-16_ohm_m2": 24.3, "spin_polarisation_of_current_percent": -28}, "ground_state": {"method": "r²SCAN", "program": "dft", "energy_above_hull_meV_per_atom": 12, "magnetic_order": "ferromagnetic"}, "notes_on_the_results": {"notes": ["The plasma frequency is 4.93 eV along c, 3.50 along b and 3.21 along a, with a root mean square of 3.95.", "The resistivity times λ is 11.6 × 10⁻¹⁶ Ω m² along c, 20.3 along b and 24.3 along a, with a harmonic mean of 17.0.", "The mean plasma frequency is 2.37 eV for the majority spin and 3.16 eV for the minority spin, which add in squares. In these sums the two spins have 0.11 and 0.25 states per eV and atom, with root-mean-square velocities of 5.16 and 4.60 × 10⁵ m/s. With one relaxation time, the current's spin polarisation is 28%, in favour of the minority spin.", "The remaining notes are on the crystal's structure and ground state.", "DFT often gives a metal weak moments that the real one lacks, so this one's may not be real."]}, "run_times": {"this_property": ["r²SCAN single point with band energies, 3 runs (4 atoms, 4,050 k-points, spin-polarised): from 17 s (bands at 225 k-points) to 21 s (bands at 320 k-points) on 16 vCPUs (AMD EPYC), summing to 55 s.", "BoltzTraP2, band interpolation and Boltzmann transport, 2 runs (4 atoms, 12 bands): 14 s (225 irreducible k-points) and 17 s (576 irreducible k-points) on 4 vCPUs (Intel Xeon).", "Together these used 17 vCPU-minutes."]}}